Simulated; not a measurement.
{"formula": "Ba2SeS", "space_group": "R-3m", "property": "point defect", "of": {"defect": "Se on S's site"}, "method": {"name": "r²SCAN+rVV10 supercell at one k-point, searched from several starting structures in PBEsol, corrected for its size, and set against HSE06's band edges", "program": "VASP 6.6.1, with our DFT code for the band edges and the permittivity, and pydefect 0.10.1 for the correction", "known_error": "This sort of defect wasn't checked systematically, but donors' levels deeper than 0.1 eV were 0.4 eV from measured ones on average, and anion vacancies' 0.6 eV, and localised holes were up to 0.8 eV too deep; formation energies were 0.5 eV off for Schottky and Frenkel pairs, nearly all in halides, and a like calculation of neutral oxygen vacancies was 0.8 eV off."}, "notes": ["Charges from +2 to −2 were calculated, in a supercell of 48 atoms whose images lie 12.2 Å apart. There, at one mean-value k-point, away from Γ, VASP relaxed 16 defect structures with PBEsol, and then, with r²SCAN+rVV10, the best at each charge that the defect held. A relaxation stops, often at its first step in the second functional, once it is predicted to gain under 4 meV more in the first or 8 meV in the second, and that gain is counted. One that runs out of steps may have up to 50 meV left. The size correction (after Kumagai and Oba) uses a static permittivity of 12.3 to 12.4 by axis.", "The remaining notes are on the crystal's structure and ground state.", "The gap in r²SCAN+rVV10 is typically 20 to 30% too narrow, by our tests."], "caution": "Some of these results are doubtful; see the notes after them.", "values": {"host_band_gap_eV": 2.9, "stable_charges": [1, 0], "transition_levels": [{"charges": "+1/0", "above_valence_band_eV": 0.04, "below_conduction_band_eV": 2.86}], "formation_energy_with_fermi_level_at_valence_band_top_eV": {"+1": 0.15, "0": 0.19}, "formation_energy_with_fermi_level_in_mid_gap_eV": 0.19, "growth_for_these_energies": {"favours_the_defect": "most", "chemical_potentials_from_elements_at_0_K_eV": {"Se": -4.79, "S": -4.9}, "in_equilibrium_with": ["solid BaS from the Materials Project", "solid BaSe from the Materials Project"]}, "unpaired_electrons": {"+1": 1, "0": 0}}, "structure": {"cell": {"a": 4.595, "c": 22.526}, "sites": [["Ba", "6c", 0, 0, 0.2473], ["Se", "3a", 0, 0, 0], ["S", "3b", 0, 0, 0.5]], "relaxed_in": "r²SCAN+rVV10", "starting_structure": "a calculated one from the Alexandria database"}, "ground_state": {"method": "r²SCAN+rVV10", "program": "our DFT code", "energy_above_hull_meV_per_atom": 4, "magnetic_order": "none"}, "notes_on_the_results": {"notes": ["Aligned by the mean electrostatic potential, HSE06's valence-band top lies 0.35 eV below r²SCAN+rVV10's, and its conduction-band bottom 0.28 eV above r²SCAN+rVV10's, whose gap is 2.27 eV with the supercell's settings. Unless it is said below, a deep level stays put while those edges move, so its depth changes by that edge's shift.", "At the level (+1/0) the hole is localised on a single Se (one with 6 Ba neighbours), though it is at the point of spreading. Its energy is taken from the orbital that it empties, in the distorted cell with that orbital filled, since r²SCAN would spread it out, and moves with the valence-band top from r²SCAN to HSE06.", "At a charge of 0, it has 6 Ba at 3.27 Å, where S had 6 Ba at 3.21 Å. At a charge of +1 the defect has the localised hole. 62% of its orbital is on one Se. The Se's 6 bonds to Ba, of 3.29 Å, lengthen by between 0.11 and 0.14 Å.", "These energies put the crystal 4 meV per atom above its competing phases of other formulas, which is within the functional's error, so it is taken as level with them, which narrows the chemical potentials' range or fixes them.", "These further numbers aren't settled. The distortion that traps the hole costs 0.61 eV, so that its light would peak at 2.25 eV.", "With the Fermi level at the valence-band top, the formation energy is 1.16 eV at a charge of +2. By these runs that charge is never stable, and in a larger cell the defect may not keep it.", "The level (+1/0) lies so near the valence-band top that the charge +1 may not be stable. An electron that might trap itself beside it wasn't sought. Only the nearest neighbours are listed, so longer bonds may be left out. HSE06 often makes so wide a gap too narrow, by a few tenths of an eV or, in the widest, by over 2 eV, so levels may lie further from one edge or both than is given, and one just inside the true gap may be missed. The edges' error also passes into the formation energies of charged states, and of those with a shallow or localised carrier."]}, "run_times": {"this_property": ["Our DFT code, r²SCAN single point, 2 runs (4 atoms): 4 s (64 k-points) and 5 s (256 k-points) on 4 vCPUs (AMD EPYC).", "Our DFT code, r²SCAN single point with band energies, 2 runs (4 atoms, 64 k-points): 5 s (bands at 9 k-points) and 6 s (bands at 48 k-points) on 4 vCPUs (AMD EPYC).", "Our DFT code, HSE06 single point (4 atoms, 64 k-points): 10 s on 16 vCPUs (Intel Xeon).", "Our DFT code, r²SCAN single point with band energies (4 atoms, 196 k-points, bands at 4 k-points): 10 s on 4 vCPUs (Intel Xeon).", "Our DFT code, r²SCAN DFPT Γ-point phonons, permittivity and Born charges with their ground state (4 atoms, 108 k-points, further k-points of its own for the field's response): 57 s on 4 vCPUs (Intel Xeon).", "pydefect, finite-size charge corrections, 17 runs: 2 s each on 4 vCPUs (AMD EPYC), summing to 34 s.", "Its runs, timed or not, include those on the perfect crystal, and any on an element, but not those behind its hull of competing phases."]}}